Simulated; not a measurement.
{"material": "amorphous Ga₂₈Se₇₂", "nominal_atomic_percent": {"Ga": 28.0, "Se": 72.0}, "how_its_cells_were_made": "A learned potential (a NEP) cooled 6 melts of about 100 atoms (starting temperature 1200 K) at 0.7 K/ps, under 0.3 GPa, and another, PET-MAD, annealed them. VASP, in r²SCAN+rVV10 without spin, then relaxed each glass's atoms and volume at 0 K. The melts were cooled under a load, which was chosen to bring six trial glasses near their measured densities. So fast a quench leaves more disorder than a real glass has, and the composition may really crystallise or unmix.", "cell": "Number 6 of 6. One cell's values scatter about the glass's.", "atoms_in_the_cell": {"Ga": 28, "Se": 72}, "structure": {"method": "A learned potential's quench, last relaxed in r²SCAN+rVV10 by our DFT code.", "cubic_cell_side_angstrom": 14.077, "positions_angstrom": {"Ga": [[7.81, 3.92, 3.49], [7.62, 4.13, 11.02], [13.64, 5.09, 7.49], [5.06, 3.09, 1.02], [6.57, 9.12, 11.72], [12.16, 6.86, 2.24], [3.17, 9.82, 12.26], [10.32, 1.91, 11.58], [10.44, 1.12, 3.22], [7.05, 0.46, 2.63], [8.81, 2.16, 0.09], [10.64, 12.36, 9.32], [2.69, 11.05, 1.93], [12.19, 4.15, 9.86], [0.61, 10.7, 10.02], [2.08, 3.77, 1.22], [12.28, 8.8, 8.87], [1.3, 7.26, 10.07], [0.14, 12.21, 13.66], [0.72, 5.91, 4.08], [6.89, 6.41, 6.01], [9.51, 12.03, 4.29], [3.18, 5.68, 7.28], [4.27, 4.79, 3.47], [0.42, 8.56, 6.67], [13.22, 12.35, 2.96], [11.97, 14.06, 6.19], [4.63, 6.63, 10.51]], "Se": [[10.03, 6.65, 1.2], [8.45, 13.35, 6.01], [4.56, 13.57, 4.87], [11.53, 11.47, 11.37], [7.74, 7.3, 12.77], [6.87, 2.0, 10.4], [5.26, 10.42, 13.18], [0.66, 8.44, 4.23], [4.01, 4.71, 9.27], [8.23, 12.24, 10.05], [2.44, 5.96, 2.36], [8.02, 9.61, 1.87], [12.89, 0.82, 2.95], [9.98, 0.32, 13.29], [11.97, 0.02, 8.56], [1.94, 13.95, 7.86], [1.47, 10.2, 14.01], [3.96, 13.04, 1.27], [11.86, 11.94, 5.0], [9.88, 1.16, 5.63], [10.64, 5.99, 10.23], [6.21, 5.05, 1.98], [5.51, 8.66, 9.62], [5.81, 11.52, 7.39], [3.53, 3.73, 13.42], [1.41, 4.57, 6.02], [9.81, 8.88, 0.51], [9.87, 8.89, 8.97], [8.79, 5.45, 4.99], [2.72, 13.98, 12.08], [0.49, 5.03, 9.74], [8.67, 10.45, 11.38], [8.91, 4.88, 8.98], [6.12, 5.62, 12.19], [9.54, 10.8, 7.71], [12.53, 7.22, 7.0], [12.7, 4.98, 3.63], [3.46, 2.51, 2.85], [9.05, 9.72, 3.96], [9.04, 1.54, 9.53], [9.78, 3.18, 2.14], [6.01, 8.64, 5.61], [9.37, 3.97, 12.68], [0.93, 1.52, 9.2], [5.62, 12.54, 2.91], [6.54, 1.29, 0.38], [13.58, 8.64, 10.9], [5.49, 13.56, 8.72], [13.65, 12.56, 11.24], [4.34, 9.26, 2.27], [1.31, 11.84, 3.72], [12.46, 8.83, 3.63], [4.07, 0.81, 7.48], [12.01, 3.43, 7.6], [4.03, 8.26, 4.39], [1.47, 0.11, 0.0], [2.77, 7.33, 11.98], [2.92, 10.87, 10.14], [3.94, 11.65, 6.04], [13.63, 10.61, 7.78], [6.74, 1.98, 4.39], [12.62, 2.47, 11.43], [13.84, 7.12, 0.48], [2.43, 7.97, 7.9], [13.84, 3.33, 0.73], [4.96, 4.86, 5.79], [2.5, 1.92, 10.91], [9.22, 13.36, 2.27], [7.37, 6.67, 8.44], [13.46, 5.15, 13.38], [12.26, 11.88, 0.86], [13.62, 1.36, 5.14]]}}, "density": {"method": "The volume that VASP's r²SCAN+rVV10 gave after the learned potential's quench.", "known_error": "It was about 4% under the measured density in 32 chalcogenide glasses and films.", "g_per_cm3": 4.55}, "thermal_conductivity": {"method": "Calculated by the harmonic theory of Allen and Feldman, in r²SCAN+rVV10 without spin, by our plane-wave PAW DFT code. That relaxed the cell's atoms again at its volume, to 0.003 eV/Å, and found its force constants by perturbation theory, at 420 eV and Γ. They were interpolated to 4×4×4 wavevectors. The long-ranged forces of the Born charges are left out in this cell, where the filled and empty levels at that k-point, which may be a defect's, lie within 0.5 eV, and the levels there are smeared by 0.05 eV. A mode's diffusivity sums its couplings to the others by the heat flux, and we gave that sum's delta function a Gaussian's standard deviation of 0.41 meV, which is four spacings of the lower half of the modes. The modes have Bose–Einstein statistics, and the structure is frozen at every temperature. Anharmonicity, the long free paths of sound waves, any electrons' heat and a film's interfaces are left out.", "known_error": "It usually reads low, and it failed its check on changes. For about 35 chalcogenide glasses and films at room temperature, it gave a median of about 0.75 of the measured value, and 0.6 to 1.15 for eight in ten. Most bulk selenides read about 0.7, as did Ge₂Sb₂Te₅, the best-measured film, while one laboratory's films and two Te-rich glasses mostly read high. It followed the changes among bulk Ge–Ga–Se glasses, but among like tellurides it did worse than assuming none. Other temperatures are unchecked, and many such glasses soften or crystallise below 600 K.", "at_300_k_w_per_m_k": 0.159, "along_x_y_and_z_at_300_k_w_per_m_k": [0.18, 0.135, 0.16], "by_temperature_w_per_m_k": {"100 K": 0.141, "150 K": 0.151, "200 K": 0.155, "250 K": 0.157, "300 K": 0.159, "400 K": 0.16, "500 K": 0.16, "600 K": 0.161}}, "run_times": ["r²SCAN+rVV10 relaxation, perturbation theory and Allen–Feldman sums in our DFT code (100 atoms): 3,158 s on 16 vCPUs (AMD EPYC)."]}